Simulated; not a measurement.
{"formula": "ZrCoPtIn", "space_group": "F-43m", "property": "magnetic ground state among collinear orders", "method": {"name": "r²SCAN", "program": "dft", "known_error": "On metals of V to Ni other than oxides and halides in our tests, it told rightly whether a magnet has a net moment or is an antiferromagnet in 82 of 96, made strong magnets' net moments 14% too large on average, and gave moments to 13 of 22 that have no magnetic order. Its competing phases and elements may have used any of our builds. Put on one zero, their energies agreed within 0.13 meV per atom in nine of ten, but about one magnetic run in fifty ended in another state."}, "notes": ["The moments are spins alone, and a site's is that within a sphere whose radius is about 0.4 of its atom's shortest bond.", "The values with spin–orbit coupling rest on a further run, with no atom moved and the spins started along c. All the others leave it out.", "r²SCAN puts the magnetic metals Cr, Fe and Co too low in energy beside many of their compounds, so one that has been made can seem unstable, most of all where that element is among its competing phases.", "Plain r²SCAN's moments in the antiferromagnetic metals that we tested were about right where the measured ones are large, but 1 to 2 μB too high where those are about 2 μB or less. Plain r²SCAN also gives moments, small or large, to many metals that have no magnetic order."], "caution": "Some of these results are doubtful; see the notes after them.", "values": {"magnetic_order": "antiferromagnetic", "kind_of_order_is_decided_in_this_method": false, "net_moment_μB_per_formula_unit": 0.0, "site_moments_μB": {"Co": [1.8, -1.8], "Pt": [0.03, -0.03]}, "with_spin_orbit": {"sizes_of_spin_moments_μB": {"Co": 1.8}}, "without_it_on_the_same_k_points": {"sizes_of_spin_moments_μB": {"Co": 1.8}}, "list_of_orders": [{"order": "parallel spins", "energy_meV_per_magnetic_atom": 0}, {"order": "the ground state's order (spins opposed in 2/3 of the Co–Co pairs at 4.59 Å and none at 6.49 Å)", "energy_meV_per_magnetic_atom": 0.2}, {"order": "spins opposed in 2/3 of the Co–Co pairs at 4.59 Å and 1/3 at 6.49 Å", "energy_meV_per_magnetic_atom": 4.7}, {"order": "spins opposed in half of the Co–Co pairs at 4.59 Å and all at 6.49 Å", "energy_meV_per_magnetic_atom": 6.7}]}, "structure": {"cell": {"a": 6.487}, "sites": [["Zr", "4a", 0, 0, 0], ["Co", "4c", 0.25, 0.25, 0.25], ["Pt", "4d", 0.75, 0.75, 0.75], ["In", "4b", 0.5, 0.5, 0.5]], "relaxed_in": "r²SCAN", "starting_structure": "a calculated one from the Open Quantum Materials Database"}, "ground_state": {"method": "r²SCAN", "program": "dft", "energy_above_hull_meV_per_atom": 37}, "notes_on_the_results": {"notes": ["By their coarse meshes of k-points, the list's energies can be several meV off.", "The magnetic order is undecided, since the lowest states are too close to rank with confidence. One of them has a net moment of 1.9 μB per formula unit, and the values are for another. Spins are opposed in 2/3 of the Co–Co pairs at 4.59 Å and in none at 6.49 Å. The spins form alternating (100) layers, 3.2 Å apart.", "This is the lowest state found from five collinear starts. The list's distances and energies, per Co, are from rougher runs with fewer k-points, on the structure relaxed from parallel spins. With the full k-points, and relaxed only where that promised a gain, this state lies 1.1 meV per Co below parallel spins. Relaxing this order promised next to no gain, so its structure is the one to which the parallel start relaxed. The list leaves out the state without moments, which lies at +756."]}}